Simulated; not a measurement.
{"formula": "FrCuPuS3", "space_group": "Cmcm", "property": "electric field gradients and quadrupole couplings", "method": {"name": "r²SCAN+rVV10", "program": "dft", "known_error": "In our tests on 74 crystals, none a known magnet or with a U, 83 quadrupole couplings lay typically 10% from the measured ones, but small ones can be far off, and in four salts with nearly degenerate d orbitals Fe's Mössbauer splittings were mostly 1.6 to 3 times too large."}, "notes": ["The gradients are for atoms at rest. Vzz is the tensor's principal value of largest size. A coupling is the size of eQVzz/h, for the isotope's tabulated quadrupole moment Q (Stone, IAEA, INDC(NDS)-0833, 2021). A site's number counts its element's sites in the structure's order.", "Spin–orbit coupling is left out, which can move the gradients at and beside Pu. In our tests it moved some heavy elements' by next to nothing, and Bi's in Bi₂Se₃ by over half.", "We haven't compared a gradient at Fr with measurement, so the known error doesn't cover it.", "The gradients are those of the magnetic state, whose order, uneven filling of the orbitals or slight distortion can give a site a gradient or an asymmetry that the structure's symmetry forbids. Where it makes a site's atoms differ, the largest is given. An NQR line leaves out the hyperfine field of that order, which would split it.", "The remaining notes are on the crystal's structure and ground state.", "Nearly all the compounds of Fr from which the hull is built are copies of like elements' compounds, so a missing competing phase is likelier than usual.", "A partly filled 5f shell has several states in r²SCAN, and a calculation can end in one that is up to 0.1 eV per atom above the lowest, with another gap and another ranking of the magnetic orders.", "r²SCAN puts the filled 5f levels of plutonium too high and the empty ones too low, so the real gap may be much wider than r²SCAN's.", "r²SCAN+rVV10 can choose the wrong magnetic order, or give one to a crystal that really has none."], "caution": "Some of these results are doubtful; see the notes after them.", "values": {"sites": {"Fr": {"Vzz_1e21_V_per_m2": 18.1, "asymmetry": 0.8}, "Cu": {"Vzz_1e21_V_per_m2": -0.48, "asymmetry": 0.58, "Vzz_axis": "along c", "isotope": "63Cu", "quadrupole_coupling_size_MHz": 2.58, "highest_NQR_line_MHz": 1.36}, "Pu": {"Vzz_1e21_V_per_m2": null}, "S1": {"Vzz_1e21_V_per_m2": 5.73, "asymmetry": 0.36, "isotope": "33S", "quadrupole_coupling_size_MHz": 9.61, "highest_NQR_line_MHz": 4.91}, "S2": {"Vzz_1e21_V_per_m2": 3.85, "asymmetry": 0.26, "isotope": "33S", "quadrupole_coupling_size_MHz": 6.46, "highest_NQR_line_MHz": 3.26}}}, "structure": {"cell": {"a": 4.007, "b": 15.414, "c": 10.302}, "sites": [["Fr", "4c", 0, 0.26, 0.25], ["Cu", "4c", 0, 0.5351, 0.25], ["Pu", "4a", 0, 0, 0], ["S", "4c", 0, 0.9504, 0.25], ["S", "8f", 0, 0.3893, 0.5588]], "relaxed_in": "r²SCAN+rVV10", "starting_structure": "a guess, made by putting other elements into another crystal's structure, with its cell estimated from like compounds, by learned potentials and a fit to DFT's volumes"}, "ground_state": {"method": "r²SCAN+rVV10", "program": "dft", "energy_above_hull_meV_per_atom": 0, "magnetic_order": "ferromagnetic", "kind_of_order_is_decided_in_this_method": false}, "notes_on_the_results": {"notes": ["In 10²¹ V/m², Vzz comes out as −22.9 (asymmetry 0.65) at Pu. That isn't given as a value, since the f shell may be partly filled, and this calculation can't be relied on for which of its orbitals are filled.", "By Löwdin's projections, Cu's d orbitals hold 9.70 electrons, and dxy + dx²−y² − (dxz + dyz)/2 − dz² is +0.07, with z along the axis of Vzz. These counts move charge from anions to cations, so they compare only between sites with like neighbours, and to about 0.03 electron. A positive imbalance makes Vzz more positive, but uneven p orbitals, which aren't counted, often outweigh it.", "Where the asymmetry is near 1, Vzz's sign and axis say little.", "The remaining notes are on the crystal's structure and ground state.", "The ground state's moments on plutonium are the spins alone, without the orbital moments that spin–orbit coupling brings. The real moments on plutonium, and their order, may be quite different, or they may vanish.", "The magnetic order is undecided, since the lowest states are too close to rank with confidence."]}, "run_times": {"this_property": ["r²SCAN+rVV10 single point with electric field gradients (12 atoms, 120 k-points, spin-polarised): 6.6 min on 16 vCPUs (Intel Xeon).", "r²SCAN+rVV10 single point (12 atoms, 120 k-points, spin-polarised): 4.1 min on 16 vCPUs (Intel Xeon).", "Together these used 2.9 vCPU-hours."]}}